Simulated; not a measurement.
{"formula": "FeGa2GeO6", "space_group": "C2/c", "property": "band gap and magnetic moments under pressure", "method": {"name": "r²SCAN+U (U = 2.5 eV on Fe), from cells of slightly less and more volume with the shape and atoms relaxed, at 0 K", "program": "dft", "known_error": "In our tests of r²SCAN on nine mostly stiff crystals without moments, the gap's dE/d ln V was on average 1.0 eV from the measured one and its dE/dP 7 meV per GPa, though a soft crystal's error per GPa can be many times that, and those tests say nothing of a magnet's slopes."}, "notes": ["The remaining notes are on the crystal's structure and ground state.", "In our tests on oxides, the gap in r²SCAN with a U missed measured ones by 0.5 eV on average, and was about as often too wide as too narrow.", "r²SCAN+U can choose the wrong magnetic order, or give one to a crystal that really has none."], "caution": "The crystal's structure or ground state is in some doubt; see the notes after the results.", "structure": {"cell": {"a": 9.364, "b": 8.899, "c": 5.169, "beta": 97.28}, "sites": [["Fe", "4e", 0, 0.0843, 0.25], ["Ga", "8f", 0.186, 0.4023, 0.2931], ["Ge", "4e", 0, 0.7315, 0.25], ["O", "8f", 0.1028, 0.2572, 0.0789], ["O", "8f", 0.1165, 0.1073, 0.6374], ["O", "8f", 0.129, 0.4151, 0.6289]], "relaxed_in": "r²SCAN+U (U = 2.5 eV on Fe)", "starting_structure": "a calculated one from the Alexandria database"}, "values": {"gap_slope_with_pressure_meV_per_GPa": 16.9, "gap_slope_with_log_volume_eV": -3.1, "least_direct_gap_slope_with_log_volume_eV": -3.15, "log_moment_slope_with_log_volume": 0.01, "hydrostatic_bulk_modulus_GPa": 184}, "ground_state": {"method": "r²SCAN+U", "program": "dft", "energy_above_hull_meV_per_atom": 30, "band_gap_eV": 0.87, "magnetic_order": "antiferromagnetic", "kind_of_order_is_decided_in_this_method": false}, "notes_on_the_results": {"notes": ["With 2% less and more volume (steps of 0.02 in ln V), and the shape and atoms relaxed, in the same magnetic order, the pressure changes by +3.83 and −3.52 GPa, which is a bulk modulus of 184 GPa. Each 1% of volume changes a by 0.36%, b by 0.38% and c by 0.27%, and the angles too.", "The r²SCAN+U gap changes by +63 meV when squeezed and by −61 meV when stretched, so dE/d ln V is −3.10 eV and dE/dP is 16.9 meV per GPa.", "The least direct gap changes by +64 meV when squeezed and by −62 meV when stretched, so its dE/d ln V is −3.15 eV and its dE/dP is 17.1 meV per GPa.", "The integral of the spin density's size, which is 0.40 μB per atom, changes by −0.02% when squeezed and by +0.02% when stretched, so d ln m/d ln V is 0.01.", "The remaining notes are on the crystal's structure and ground state.", "The magnetic order is undecided, since the lowest states are too close to rank with confidence.", "The gap depends on the order: in r²SCAN+U and on the same k-points, another state, with a net moment of 4.0 μB per formula unit, has a gap that is 0.05 eV narrower."]}, "run_times": {"this_property": ["r²SCAN+U relaxation in a fixed cell, 7 runs (40 atoms, 96 k-points, spin-polarised): from 51 s (1 step) to 2.0 min (5 steps) on 16 vCPUs (AMD EPYC), summing to 10 min.", "r²SCAN+U single point with band energies, 3 runs (40 atoms, 96 k-points, bands at 57 k-points, spin-polarised): 56 to 65 s each on 16 vCPUs (AMD EPYC), summing to 3.0 min.", "Together these used 3.5 vCPU-hours."]}}